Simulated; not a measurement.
{"formula": "YMg16Al12", "space_group": "I-43m", "property": "electric field gradients and quadrupole couplings", "method": {"name": "r²SCAN", "program": "dft", "known_error": "In our tests on 74 crystals, 83 quadrupole couplings of various elements lay typically 10% from the measured ones, and within 25% four times in five, though small ones can be far off."}, "notes": ["The gradients are for atoms at rest. Vzz is the tensor's principal value of largest size. A coupling is the size of eQVzz/h, for the isotope's tabulated quadrupole moment Q (Stone, IAEA, INDC(NDS)-0833, 2021). A site's number counts its element's sites in the structure's order."], "caution": "Some of these results are doubtful; see the notes after them.", "values": {"sites": {"Y": {"Vzz_1e21_V_per_m2": 0.0}, "Mg1": {"Vzz_1e21_V_per_m2": -0.31, "asymmetry": 0.0, "isotope": "25Mg", "quadrupole_coupling_size_MHz": 1.49, "highest_NQR_line_MHz": 0.448}, "Mg2": {"Vzz_1e21_V_per_m2": 0.34, "asymmetry": 0.85, "isotope": "25Mg", "quadrupole_coupling_size_MHz": 1.65, "highest_NQR_line_MHz": 0.448}, "Al": {"Vzz_1e21_V_per_m2": -1.09, "asymmetry": 0.12, "Vzz_axis": "towards a neighbouring Mg", "isotope": "27Al", "quadrupole_coupling_size_MHz": 3.85, "highest_NQR_line_MHz": 1.15}}}, "structure": {"cell": {"a": 10.476}, "sites": [["Y", "2a", 0, 0, 0], ["Mg", "8c", 0.1792, 0.1792, 0.1792], ["Mg", "24g", 0.142, 0.142, 0.4614], ["Al", "24g", 0.0906, 0.0906, 0.7225]], "relaxed_in": "r²SCAN", "starting_structure": "a calculated one from the Materials Project"}, "ground_state": {"method": "r²SCAN", "program": "dft", "energy_above_hull_meV_per_atom": 5, "magnetic_order": "none"}, "notes_on_the_results": {"notes": ["At Al, a coarser mesh of k-points changes the gradient by 6%.", "Among the atoms of Al, Vzz lies along 12 different directions.", "By Löwdin's projections, Al's p orbital along the axis of Vzz holds 1.10 electrons, and the two across it 0.97 each on average. These counts move charge from anions to cations, so they compare only between sites with like neighbours, and to about 0.03 electron. In our tests an imbalance of under 0.2 electron followed the gradient poorly.", "At Mg1 and Mg2, a coarser mesh of k-points may change the gradient by up to a quarter, or by 0.04 × 10²¹ V/m² where it is small.", "Where the asymmetry is near 1, Vzz's sign and axis say little.", "The remaining notes are on the crystal's structure and ground state.", "Learned potentials relaxed some other structures of this formula and put them higher, and DFT didn't calculate them, so one may still be lower."]}, "run_times": {"this_property": ["r²SCAN single point with electric field gradients (29 atoms, 6×6×6 k-mesh): 13 s on 16 vCPUs (AMD EPYC).", "r²SCAN single point with electric field gradients (29 atoms, 5×5×5 k-mesh): 25 s on 4 vCPUs (AMD EPYC).", "r²SCAN single point (29 atoms, 6×6×6 k-mesh): 20 s on 16 vCPUs (AMD EPYC).", "Together these used 10 vCPU-minutes."]}}